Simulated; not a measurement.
{"formula": "Sr2TiO(AsO4)2", "space_group": "Cc", "property": "electric field gradients and quadrupole couplings", "method": {"name": "r²SCAN", "program": "dft", "known_error": "In our tests on 74 crystals, 83 quadrupole couplings of various elements lay typically 10% from the measured ones, and within 25% four times in five, though small ones can be far off."}, "notes": ["The gradients are for atoms at rest. Vzz is the tensor's principal value of largest size. A coupling is the size of eQVzz/h, for the isotope's tabulated quadrupole moment Q (Stone, IAEA, INDC(NDS)-0833, 2021). A site's number counts its element's sites in the structure's order.", "The remaining notes are on the crystal's structure and ground state.", "In a wide-gap oxide of Ti, V, Nb, Ta, Mo or W, the gap in r²SCAN is typically 0 to 15% below the measured edge of absorption, by our tests."], "caution": "Some of these results are doubtful; see the notes after them.", "structure": {"cell": {"a": 7.547, "b": 16.339, "c": 6.905, "beta": 120.26}, "sites": [["Sr", "4a", 0, 0.0478, 0], ["Sr", "4a", 0.0022, 0.3757, 0.5009], ["Ti", "4a", 0.2312, 0.2466, 0.232], ["As", "4a", 0.0016, 0.1611, 0.5021], ["As", "4a", 0.0012, 0.4241, 0.0013], ["O", "4a", 0.004, 0.211, 0.0076], ["O", "4a", 0.1171, 0.1016, 0.7302], ["O", "4a", 0.1387, 0.3621, 0.2304], ["O", "4a", 0.1701, 0.2253, 0.4808], ["O", "4a", 0.1723, 0.4813, 0.9796], ["O", "4a", 0.3305, 0.0198, 0.5262], ["O", "4a", 0.3347, 0.2732, 0.02], ["O", "4a", 0.3663, 0.1369, 0.2704], ["O", "4a", 0.3856, 0.3991, 0.7755]], "relaxed_in": "r²SCAN", "starting_structure": "a guess, made by putting other elements into another crystal's structure, and relaxing or resizing it with learned potentials"}, "values": {"sites": {"Sr1": {"Vzz_1e21_V_per_m2": 6.22, "asymmetry": 0.2, "isotope": "87Sr", "quadrupole_coupling_size_MHz": 45.8, "highest_NQR_line_MHz": 7.62}, "Sr2": {"Vzz_1e21_V_per_m2": -7.08, "asymmetry": 0.02, "isotope": "87Sr", "quadrupole_coupling_size_MHz": 52.2, "highest_NQR_line_MHz": 8.71}, "Ti": {"Vzz_1e21_V_per_m2": -7.8, "asymmetry": 0.07, "isotope": "49Ti", "quadrupole_coupling_size_MHz": 46.6, "highest_NQR_line_MHz": 9.97}, "As1": {"Vzz_1e21_V_per_m2": 5.99, "asymmetry": 0.74, "Vzz_axis": "at 81° to its shortest bond (to O)", "isotope": "75As", "quadrupole_coupling_size_MHz": 45.0, "highest_NQR_line_MHz": 24.5}, "As2": {"Vzz_1e21_V_per_m2": -7.72, "asymmetry": 0.98, "isotope": "75As", "quadrupole_coupling_size_MHz": 58.0, "highest_NQR_line_MHz": 33.3}, "O1": {"Vzz_1e21_V_per_m2": 1.31, "asymmetry": 0.74, "isotope": "17O", "quadrupole_coupling_size_MHz": 0.808, "highest_NQR_line_MHz": 0.223}, "O2": {"Vzz_1e21_V_per_m2": 12.8, "asymmetry": 0.19, "isotope": "17O", "quadrupole_coupling_size_MHz": 7.94, "highest_NQR_line_MHz": 2.36}, "O3": {"Vzz_1e21_V_per_m2": 11.3, "asymmetry": 0.21, "isotope": "17O", "quadrupole_coupling_size_MHz": 6.98, "highest_NQR_line_MHz": 2.08}, "O4": {"Vzz_1e21_V_per_m2": 11.6, "asymmetry": 0.11, "isotope": "17O", "quadrupole_coupling_size_MHz": 7.18, "highest_NQR_line_MHz": 2.15}, "O5": {"Vzz_1e21_V_per_m2": 13.1, "asymmetry": 0.03, "isotope": "17O", "quadrupole_coupling_size_MHz": 8.13, "highest_NQR_line_MHz": 2.44}, "O6": {"Vzz_1e21_V_per_m2": 13.2, "asymmetry": 0.05, "isotope": "17O", "quadrupole_coupling_size_MHz": 8.15, "highest_NQR_line_MHz": 2.44}, "O7": {"Vzz_1e21_V_per_m2": 11.8, "asymmetry": 0.13, "isotope": "17O", "quadrupole_coupling_size_MHz": 7.29, "highest_NQR_line_MHz": 2.18}, "O8": {"Vzz_1e21_V_per_m2": 11.4, "asymmetry": 0.19, "isotope": "17O", "quadrupole_coupling_size_MHz": 7.08, "highest_NQR_line_MHz": 2.11}, "O9": {"Vzz_1e21_V_per_m2": 12.7, "asymmetry": 0.19, "isotope": "17O", "quadrupole_coupling_size_MHz": 7.89, "highest_NQR_line_MHz": 2.35}}}, "ground_state": {"method": "r²SCAN", "program": "dft", "energy_above_hull_meV_per_atom": 0, "magnetic_order": "none"}, "notes_on_the_results": {"notes": ["By Löwdin's projections, As1's p orbital along the axis of Vzz holds 0.66 electrons, and the two across it 0.67 each on average; As2's p orbital along the axis of Vzz holds 0.67 electrons, and the two across it 0.67 each on average. These counts move charge from anions to cations, so they compare only between sites with like neighbours, and to about 0.03 electron. In our tests an imbalance of under 0.2 electron followed the gradient poorly.", "Where the asymmetry is near 1, Vzz's sign and axis say little."]}, "run_times": {"this_property": ["r²SCAN single point with electric field gradients (28 atoms, 120 k-points): 33 s on 16 vCPUs (AMD EPYC).", "r²SCAN single point (28 atoms, 120 k-points): 41 s on 16 vCPUs (AMD EPYC).", "Together these used 20 vCPU-minutes."]}}